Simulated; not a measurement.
{"formula": "Y11Rh4Zn9", "space_group": "Cmmm", "property": "relaxed structure and formation energy", "method": {"name": "r²SCAN", "program": "dft", "known_error": "On alloys and other crystals with few anions or none in our tests, it missed measured formation enthalpies by 0.05 eV per atom and volumes by 1.5% on average. Its competing phases and elements may have used any of our builds. Put on one zero, their energies agreed within 0.13 meV per atom in nine of ten, but about one magnetic run in fifty ended in another state."}, "notes": ["A learned potential took the relaxation's first steps, and DFT finished it. No distortion of lower symmetry was looked for, except any that an order of spins or orbitals brings, so the crystal may be unstable against one.", "The hull is built from a list of measured and predicted phases of these elements, in the same method. Most of those were relaxed by a learned potential and then loosely by DFT, which in a few left the potential's cell as it was.", "In our tests the cohesive energies of 22 transition metals missed by 0.4 eV per atom on average, and a compound carries its elements' errors in proportion.", "The states at the Fermi level are averaged over about 0.1 eV.", "A label such as Y1 counts that element's sites, in the structure's order.", "The formation energy is relative to hcp Y (ferromagnetic in r²SCAN, unlike the real metal; the moments lower that metal by about 40 meV per Y atom), fcc Rh and hcp Zn.", "Our list of phases has no other structure of this formula, so none was compared."], "values": {"formation_energy_eV_per_atom": -0.553, "energy_above_hull_meV_per_atom": 27, "cohesive_energy_eV_per_atom": 3.9, "band_gap_eV": 0.0, "states_at_fermi_level_per_eV_per_atom": 0.55, "unenhanced_sommerfeld_coefficient_mJ_per_K2_per_mol_of_atoms": 1.31, "density_g_per_cm3": 6.38, "volume_Å3_per_atom": 21.46, "magnetic_order": "none", "dimensions_of_bonding": 3, "is_polar": false, "nearest_neighbours_Å": {"Rh–Zn": 2.7, "Y–Rh": 2.82, "Zn–Zn": 2.91, "Y–Zn": 3.02}, "neighbours": {"Y1": "8 Zn at 3.04 Å and 4 Y (2 at 3.50 and 2 at 3.67 Å)", "Y2": "4 Rh at 2.82 Å, 4 Zn at 3.13 Å and 4 Y (2 at 3.47 and 2 at 3.67 Å) [2 more Zn at 3.53 Å]", "Y3": "8 Zn (4 at 3.02 and 4 at 3.25 Å) and 5 Y (2 at 3.40, 1 at 3.50 and 2 at 3.67 Å)", "Y4": "4 Rh at 2.83 Å, 6 Zn (4 at 3.11 and 2 at 3.31 Å) and 4 Y (2 at 3.55 and 2 at 3.67 Å)", "Y5": "2 Rh at 2.86 Å, 6 Zn (4 at 3.05 and 2 at 3.32 Å) and 6 Y at 3.33 to 3.67 Å", "Rh": "3 Zn (1 at 2.70, 1 at 2.98 and 1 at 3.08 Å) and 6 Y (2 at 2.82, 2 at 2.83 and 2 at 2.86 Å)", "Zn1": "4 Rh at 2.70 Å and 4 Y at 3.31 Å", "Zn2 and Zn3": "1 Zn at 2.91 to 3.11 Å, 1 Rh at 2.98 to 3.08 Å and 8 Y at 3.02 to 3.32 Å"}, "shortest_distances_of_other_pairs_Å": {"Rh–Rh": 3.67}, "lowest_mixture_of_other_formulas": [{"formula": "YZn2", "space_group": "Imma", "share_of_atoms": 0.557, "formation_energy_eV_per_atom": -0.453, "structure_is_by_analogy": true}, {"formula": "Y5Rh3", "space_group": "P4/ncc", "share_of_atoms": 0.424, "formation_energy_eV_per_atom": -0.737, "structure_is_by_analogy": true}, {"formula": "Y2Rh2Zn", "space_group": "Immm", "share_of_atoms": 0.019, "formation_energy_eV_per_atom": -0.816, "structure_is_from": "OQMD"}], "energy_above_that_mixture_meV_per_atom": 27}, "structure": {"cell": {"a": 13.753, "b": 20.434, "c": 3.666}, "sites": [["Y", "2a", 0, 0, 0], ["Y", "4g", 0.2808, 0, 0], ["Y", "4i", 0, 0.1713, 0], ["Y", "4i", 0, 0.3651, 0], ["Y", "8p", 0.2469, 0.1685, 0], ["Rh", "8q", 0.1426, 0.4089, 0.5], ["Zn", "2c", 0.5, 0, 0.5], ["Zn", "8q", 0.1058, 0.2651, 0.5], ["Zn", "8q", 0.1346, 0.0762, 0.5]], "relaxed_in": "r²SCAN", "before_relaxation": {"source": "a calculated one from the Alexandria database", "space_group": "Cmmm", "cell": {"a": 13.826, "b": 20.596, "c": 3.689}, "sites": [["Y", "2a", 0, 0, 0], ["Y", "4g", 0.2809, 0, 0], ["Y", "4i", 0, 0.1713, 0], ["Y", "4i", 0, 0.3651, 0], ["Y", "8p", 0.2458, 0.1687, 0], ["Rh", "8q", 0.1453, 0.407, 0.5], ["Zn", "2c", 0.5, 0, 0.5], ["Zn", "8q", 0.1069, 0.2646, 0.5], ["Zn", "8q", 0.1341, 0.0767, 0.5]]}}, "notes_on_the_results": {"notes": ["No lower state came from starting with parallel or opposed spins."]}, "run_times": {"relaxation_and_ground_state": ["The learned potential PET-MAD, first guess at the structure, which DFT may not use (24 atoms): 11 s on 4 vCPUs (Intel Xeon).", "r²SCAN single point, 2 runs (24 atoms): 29 s (20 k-points, spin-polarised) and 35 s (64 k-points, light settings) on 4 vCPUs.", "r²SCAN single point, 12 runs: from 8 s (24 atoms, 90 k-points, light settings) to 2.9 min (48 atoms, 48 k-points, spin-polarised, light settings) on 16 vCPUs, summing to 7.0 min.", "r²SCAN relaxation, 2 runs (24 atoms): 20 s (168 k-points, 3 steps) and 24 s (90 k-points, 4 steps) on 16 vCPUs.", "r²SCAN single point with band energies (24 atoms, 108 k-points, bands at 104 k-points): 31 s on 16 vCPUs (AMD EPYC).", "Together these used 2.3 vCPU-hours."]}}